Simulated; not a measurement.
{"formula": "Sr2BiPuO6", "space_group": "C2/m", "property": "magnetic ground state among collinear orders", "method": {"name": "r²SCAN", "program": "dft", "known_error": "On compounds of Ce, Yb and the actinides in our tests, it told rightly whether a magnet has a net moment or is an antiferromagnet in 29 of 41, and gave moments to 30 of 43 that have no magnetic order."}, "notes": ["The moments are spins alone, and a site's is that within a sphere whose radius is about 0.4 of its atom's shortest bond.", "The values with spin–orbit coupling rest on a further run, with no atom moved and the spins started along c. All the others leave it out. A small change in an actinide's spin doesn't show that the coupling matters little.", "A partly filled 5f shell has several states in r²SCAN, and a calculation can end in one that is up to 0.1 eV per atom above the lowest, with another gap and another ranking of the magnetic orders.", "The moments on plutonium are the spins alone, without the orbital moment, which opposes the spin and is usually as large or larger. The real moments on plutonium, and their order, may be quite different, or they may vanish.", "The fillings of the 5f orbitals in these states weren't compared, so some of the difference between them may not be a coupling of the spins.", "r²SCAN puts the filled 5f levels of plutonium too high and the empty ones too low, so the real gap may be much wider than r²SCAN's, as it was by 1.5 to 2 eV in our tests of three dioxides.", "With spin–orbit coupling a gap in r²SCAN is usually too narrow, so it needn't be nearer the real one than the gap without."], "caution": "Some of these results are doubtful; see the notes after them.", "structure": {"cell": {"a": 10.474, "b": 6.089, "c": 6.095, "beta": 125.06}, "sites": [["Sr", "4i", 0.2489, 0, 0.7254], ["Bi", "2a", 0, 0, 0], ["Pu", "2d", 0, 0.5, 0.5], ["O", "4i", 0.2641, 0, 0.1496], ["O", "8j", 0.0668, 0.2578, 0.3288]], "relaxed_in": "r²SCAN", "starting_structure": "a calculated one, made by putting other elements into a structure from the Materials Project or the Crystallography Open Database and relaxing it with the learned potential PET-OMat"}, "values": {"magnetic_order": "antiferromagnetic", "kind_of_order_is_decided_in_this_method": true, "net_moment_μB_per_formula_unit": 0.0, "site_moments_μB": {"Pu": [2.79, -2.79]}, "with_spin_orbit": {"sizes_of_spin_moments_μB": {"Pu": 2.59}}, "without_it_on_the_same_k_points": {"sizes_of_spin_moments_μB": {"Pu": 2.79}}, "list_of_orders": [{"order": "the ground state's order (spins opposed in half of the Pu–Pu pairs at 6.06 Å and half at 6.09 Å)", "energy_meV_per_magnetic_atom": -82}, {"order": "spins opposed in all of the Pu–Pu pairs at 6.06 Å and half at 6.09 Å", "energy_meV_per_magnetic_atom": -79}, {"order": "spins opposed in half of the Pu–Pu pairs at 6.06 Å and 3/4 at 6.09 Å", "energy_meV_per_magnetic_atom": -79}, {"order": "spins opposed in none of the Pu–Pu pairs at 6.06 Å and 3/4 at 6.09 Å", "energy_meV_per_magnetic_atom": -79}, {"order": "parallel spins", "energy_meV_per_magnetic_atom": 0}]}, "ground_state": {"method": "r²SCAN", "program": "dft", "energy_above_hull_meV_per_atom": 59}, "notes_on_the_results": {"notes": ["By their coarse meshes of k-points, the list's energies can be several meV off.", "Spins are opposed in half of the Pu–Pu pairs at 6.06 Å and in half at 6.09 Å. The spins form alternating (110) layers, 5.0 Å apart. With its spins parallel, the net moment is 3.00 μB per formula unit, which counts the spin outside the spheres too.", "This is the lowest state found from seven collinear starts. The list's distances and energies, per Pu, are from rougher runs with fewer k-points, on the structure relaxed from parallel spins. With the two compared states relaxed and with the full k-points, this state lies 83 meV per Pu below parallel spins. The list leaves out further states, from −41 up."]}}